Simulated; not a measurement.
{"formula": "SrRuGa3", "space_group": "C2/m", "property": "electric field gradients and quadrupole couplings", "method": {"name": "r²SCAN", "program": "dft", "known_error": "In our tests on 74 crystals, 83 quadrupole couplings of various elements lay typically 10% from the measured ones, and within 25% four times in five, though small ones can be far off."}, "notes": ["The gradients are for atoms at rest. Vzz is the tensor's principal value of largest size. A coupling is the size of eQVzz/h, for the isotope's tabulated quadrupole moment Q (Stone, IAEA, INDC(NDS)-0833, 2021). A site's number counts its element's sites in the structure's order."], "caution": "Some of these results are doubtful; see the notes after them.", "values": {"sites": {"Sr": {"Vzz_1e21_V_per_m2": -3.62, "asymmetry": 0.1, "isotope": "87Sr", "quadrupole_coupling_size_MHz": 26.7, "highest_NQR_line_MHz": 4.45}, "Ru": {"Vzz_1e21_V_per_m2": 1.56, "asymmetry": 0.27, "isotope": "101Ru", "quadrupole_coupling_size_MHz": 17.3, "highest_NQR_line_MHz": 5.13}, "Ga1": {"Vzz_1e21_V_per_m2": -21.0, "asymmetry": 0.04, "Vzz_axis": "towards a neighbouring Ru", "isotope": "69Ga", "quadrupole_coupling_size_MHz": 86.8, "highest_NQR_line_MHz": 43.4}, "Ga2": {"Vzz_1e21_V_per_m2": -6.92, "asymmetry": 0.73, "Vzz_axis": "along b (towards a neighbouring Ga)", "isotope": "69Ga", "quadrupole_coupling_size_MHz": 28.6, "highest_NQR_line_MHz": 15.5}, "Ga3": {"Vzz_1e21_V_per_m2": 13.7, "asymmetry": 0.95, "Vzz_axis": "along b", "isotope": "69Ga", "quadrupole_coupling_size_MHz": 56.6, "highest_NQR_line_MHz": 32.3}}}, "structure": {"cell": {"a": 12.354, "b": 6.466, "c": 5.055, "beta": 89.67}, "sites": [["Sr", "4i", 0.1529, 0, 0.4883], ["Ru", "4i", 0.3849, 0, 0.8584], ["Ga", "4e", 0.25, 0.25, 0], ["Ga", "4g", 0, 0.1869, 0], ["Ga", "4i", 0.4168, 0, 0.3585]], "relaxed_in": "r²SCAN", "starting_structure": "a calculated one from the Alexandria database"}, "ground_state": {"method": "r²SCAN", "program": "dft", "energy_above_hull_meV_per_atom": 10, "magnetic_order": "none"}, "notes_on_the_results": {"notes": ["By Löwdin's projections, Ga1's p orbital along the axis of Vzz holds 0.85 electrons, and the two across it 0.55 each on average; Ga2's p orbital along the axis of Vzz holds 0.79 electrons, and the two across it 0.72 each on average; Ga3's p orbital along the axis of Vzz holds 0.54 electrons, and the two across it 0.76 each on average. These counts move charge from anions to cations, so they compare only between sites with like neighbours, and to about 0.03 electron. In our tests such counts followed large changes of a gradient, but not always those of about 10%.", "At Sr and Ru, a coarser mesh of k-points may change the gradient by up to a quarter, or by 0.04 × 10²¹ V/m² where it is small.", "Where the asymmetry is near 1, Vzz's sign and axis say little.", "The remaining notes are on the crystal's structure and ground state.", "The ground state's bands, in r²SCAN, touch or overlap only slightly, and that functional can close a real gap."]}, "run_times": {"this_property": ["r²SCAN single point with electric field gradients, 2 runs (10 atoms): 30 s (960 k-points) and 40 s (2,048 k-points) on 16 vCPUs (AMD EPYC).", "r²SCAN single point (10 atoms, 448 k-points): 21 s on 16 vCPUs (AMD EPYC).", "Together these used 24 vCPU-minutes."]}}